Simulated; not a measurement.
{"formula": "LiBa4Pa3S12", "space_group": "Im-3m", "property": "refractive index and optical absorption", "method": {"name": "r²SCAN+rVV10 by independent particles, moved to HSE06's gap, without excitons, local fields, phonons or spin–orbit coupling", "program": "dft", "known_error": "In our tests on 54 crystals with direct gaps over 1.2 eV, it missed the refractive index measured below the gap by 3% on average, while Abbe numbers were about a quarter too high, and absorption near the edge was often only half the measured."}, "notes": ["If p, d or f levels of Pa form a band edge, spin–orbit coupling mixes them, which can brighten a weak or forbidden transition, though not one that parity forbids. r²SCAN+rVV10 misplaces the f levels of Pa, so the transitions from or to them are unreliable.", "The onsets share the error of HSE06's gap. In our three tests on gaps that end in an empty f level, HSE06 without spin–orbit coupling lay 0 to 1.1 eV above the measured optical gap.", "The remaining notes are on the crystal's structure and ground state.", "Few compounds of Pa have been made, so a missing competing phase is likelier than usual.", "The gap in r²SCAN+rVV10 is typically 20 to 30% too narrow, by our tests.", "With spin–orbit coupling a gap in r²SCAN+rVV10 is usually too narrow, so it needn't be nearer the real one than the gap without."], "caution": "Some of these results are doubtful; see the notes after them.", "structure": {"cell": {"a": 10.348}, "sites": [["Li", "2a", 0, 0, 0], ["Ba", "8c", 0.25, 0.25, 0.25], ["Pa", "6b", 0, 0.5, 0.5], ["S", "12d", 0.25, 0, 0.5], ["S", "12e", 0.2536, 0, 0]], "relaxed_in": "r²SCAN+rVV10", "starting_structure": "a calculated one from the Alexandria database"}, "values": {"refractive_index_at_long_wavelengths": 2.47, "electronic_permittivity": 6.12, "refractive_index_at_589_nm": 2.73, "abbe_number": null, "onset_of_direct_absorption_at_1_per_μm_eV": 2.7, "onset_above_band_gap_eV": 0.02, "onset_of_direct_absorption_at_10_per_μm_eV": 2.76, "direct_absorption_at_589_nm_per_μm": 0, "efficiency_of_an_ideal_solar_cell_0.5_μm_thick_by_direct_absorption_percent": 8.9}, "ground_state": {"method": "r²SCAN+rVV10", "program": "dft", "energy_above_hull_meV_per_atom": 55, "magnetic_order": "none"}, "notes_on_the_results": {"notes": ["Every transition is moved up by 0.76 eV, which makes the least direct gap 2.67 eV, as in HSE06. That is also its band gap. The calculated cell is nearly 4 copies of a smaller one, whose bands it folds together, so the least direct gap here may be an indirect gap of that smaller cell.", "The transition across r²SCAN+rVV10's least direct gap, at H in this cell's folded zone, is weak: its Kane energy 2|p|²/m is 0.92 eV, as a mean over polarisations. Several states lie at each end, and the Kane energy is summed over those at one end. The first transition at that point whose mean Kane energy is 1 eV or more lies 0.11 eV higher. But absorption is strong just above that gap, so the transition across the least direct gap doesn't describe the edge.", "Up to 10 eV, the mean ε₂, smoothed by 0.1 eV, has peaks of 5.1 at 4.0 eV, 8.8 at 5.7 eV and 5.7 at 8.2 eV.", "The index rises by 0.3635 from 656 to 486 nm, for an Abbe number of 4.8, which doesn't count, since the crystal absorbs at or near those wavelengths.", "Sunlight (AM1.5G) offers 4.3 mA/cm² above the band gap of 2.67 eV, of which a film 500 nm thick on a mirror, with no reflection at its front, absorbs 4.1. With only the radiative loss of a perfect absorber with that gap, a film's efficiency would be 8.9%.", "Spin–orbit coupling, which is left out, narrows the band gap by 0.18 eV, and may move the onsets by as much."]}, "run_times": {"this_property": ["HSE06 single point with band energies (20 atoms, 3×3×3 k-mesh, bands at 3 k-points): 3.6 min on 16 vCPUs (Intel Xeon).", "r²SCAN+rVV10 single point with independent-particle optics (20 atoms, 32 k-points, 232 bands, k·p interpolation between the k-points): 58 s on 4 vCPUs (Intel Xeon).", "r²SCAN+rVV10 single point with independent-particle optics (20 atoms, 32 k-points, 1 k-point for the optics, 93 empty bands): 32 s on 4 vCPUs (Intel Xeon).", "Together these used 64 vCPU-minutes."]}}